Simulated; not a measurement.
{"formula": "C4H4N4O", "space_group": "P2_1/c", "property": "spin–orbit splittings at the band edges", "method": {"name": "r²SCAN with spin–orbit coupling", "program": "dft", "known_error": "In our tests on 11 semiconductors with no atom heavier than tellurium, r²SCAN's split-off energies were typically 5% under the measured ones (in Carrier and Wei, arXiv:cond-mat/0403409), while its gaps are usually too narrow, and its spin splittings have had only one test against measurement (Sakano et al., arXiv:1205.3005)."}, "notes": ["The bands, and so the gap, were made self-consistent with spin–orbit coupling, with no atom moved.", "The crystal has an inversion, which with time reversal keeps every level twofold, so no band's spins are split.", "Coordinates of k are in the reciprocal axes of the conventional cell.", "The remaining notes are on the crystal's structure and ground state.", "In a crystal of molecules, the gap in r²SCAN+rVV10 was typically 35 to 45% narrower than by G₀W₀ in our tests."], "structure": {"cell": {"a": 6.265, "b": 8.694, "c": 10.675, "beta": 106.89}, "sites": [["C", "4e", 0.1175, 0.2111, 0.4065], ["C", "4e", 0.1294, 0.2054, 0.0268], ["C", "4e", 0.2868, 0.7216, 0.7133], ["C", "4e", 0.3336, 0.6935, 0.853], ["H", "4e", 0.1904, 0.2171, 0.8451], ["H", "4e", 0.2161, 0.1057, 0.4299], ["H", "4e", 0.2401, 0.6132, 0.6608], ["H", "4e", 0.4378, 0.7344, 0.1948], ["O", "4e", 0.3301, 0.0128, 0.7594], ["N", "4e", 0.1085, 0.667, 0.1642], ["N", "4e", 0.1416, 0.1364, 0.1208], ["N", "4e", 0.1427, 0.519, 0.1891], ["N", "4e", 0.3731, 0.6678, 0.9634]], "relaxed_in": "r²SCAN+rVV10", "starting_structure": "a measured one from the Crystallography Open Database"}, "values": {"r²SCAN_gap_without_the_coupling_eV": 3.26, "r²SCAN_gap_with_the_coupling_eV": 3.26, "valence_top_at": "Γ", "conduction_bottom_at": "near k = (0.5, 0, −0.33)", "valence_spin_splitting_meV": 0, "valence_spin_splitting_coefficient_α_eV_Å": 0, "conduction_spin_splitting_meV": 0, "conduction_spin_splitting_coefficient_α_eV_Å": 0}, "ground_state": {"method": "r²SCAN+rVV10", "program": "dft", "energy_above_hull_meV_per_atom": 506, "magnetic_order": "none"}, "notes_on_the_results": {"notes": ["Without the coupling, neither edge is a threefold level that lies clear of the other bands, so no split-off energy is given.", "The remaining notes are on the crystal's structure and ground state.", "Its volume ends 9% smaller than in the measured structure from which it began. The calculation leaves out thermal and zero-point expansion."]}, "run_times": {"this_property": ["r²SCAN single point, 2 runs (52 atoms): 4 s (20 k-points) and 8 s (72 k-points) on 16 vCPUs (AMD EPYC).", "r²SCAN single point with band energies, 2 runs (52 atoms, 20 k-points): 8 s (bands at 25 k-points) and 55 s (bands at 69 k-points) on 16 vCPUs.", "r²SCAN+SOC single point with band energies (52 atoms, 20 k-points, with a search for the band edges over many further k-points): 18 s on 16 vCPUs (AMD EPYC).", "Together these used 25 vCPU-minutes."]}}